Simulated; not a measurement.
{"formula": "WMo3Se4S4", "space_group": "P3m1", "property": "spin–orbit splittings at the band edges", "method": {"name": "r²SCAN with spin–orbit coupling", "program": "dft", "known_error": "In our tests on 11 semiconductors with no atom heavier than tellurium, r²SCAN's split-off energies were typically 5% under the measured ones (in Carrier and Wei, arXiv:cond-mat/0403409), while its gaps are usually too narrow, and its spin splittings have had only one test against measurement (Sakano et al., arXiv:1205.3005)."}, "notes": ["The bands, and so the gap, were made self-consistent with spin–orbit coupling, with no atom moved."], "caution": "The crystal's structure or ground state is in some doubt; see the notes after the results.", "values": {"r²SCAN_gap_without_the_coupling_eV": 0.61, "r²SCAN_gap_with_the_coupling_eV": 0.6, "valence_top_at": "Γ", "conduction_bottom_at": "H", "valence_spin_splitting_meV": 0, "valence_spin_splitting_coefficient_α_eV_Å": "under 0.05", "conduction_spin_splitting_meV": 3}, "structure": {"cell": {"a": 3.235, "c": 25.587}, "sites": [["W", "1a", 0, 0, 0], ["Mo", "1a", 0, 0, 0.4911], ["Mo", "1b", "1/3", "2/3", 0.2416], ["Mo", "1b", "1/3", "2/3", 0.7497], ["Se", "1a", 0, 0, 0.6839], ["Se", "1a", 0, 0, 0.8154], ["Se", "1b", "1/3", "2/3", 0.4254], ["Se", "1b", "1/3", "2/3", 0.5569], ["S", "1a", 0, 0, 0.1815], ["S", "1a", 0, 0, 0.3017], ["S", "1b", "1/3", "2/3", 0.0602], ["S", "1b", "1/3", "2/3", 0.9397]], "relaxed_in": "r²SCAN+rVV10", "starting_structure": "a calculated one from the Alexandria database"}, "ground_state": {"method": "r²SCAN+rVV10", "program": "dft", "energy_above_hull_meV_per_atom": 14, "magnetic_order": "none"}, "notes_on_the_results": {"notes": ["Without the coupling, neither edge is a threefold level that lies clear of the other bands, so no split-off energy is given.", "Spins at the valence edge: the band's two branches lie within 1 meV of each other. Near Γ they have no splitting that is linear in k, or one with a coefficient under 0.05 eV Å. The fit gives about 0.019, which is too small to be resolved here.", "Spins at the conduction edge: the band's two branches lie 3.1 meV apart. The edge is a valley away from the k-points at which time reversal makes them meet, so it has no linear coefficient.", "The remaining notes are on the crystal's structure and ground state.", "At its size, the gap in r²SCAN+rVV10 is typically 20 to 40% too narrow, by our tests, and can be under half the real one."]}, "run_times": {"this_property": ["r²SCAN single point, 2 runs (12 atoms): 10 s (49 k-points) and 20 s (225 k-points) on 4 vCPUs (AMD EPYC).", "r²SCAN single point with band energies (12 atoms, 144 k-points, bands at 122 k-points): 16 s on 16 vCPUs (AMD EPYC).", "r²SCAN single point with band energies, 2 runs (12 atoms, 144 k-points): 20 s (bands at 21 k-points) and 25 s (bands at 38 k-points) on 4 vCPUs (AMD EPYC).", "r²SCAN+SOC single point with band energies (12 atoms, 144 k-points, with a search for the band edges over many further k-points): 55 s on 16 vCPUs (AMD EPYC).", "Together these used 24 vCPU-minutes."]}}